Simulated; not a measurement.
{"formula": "SrYMg2", "space_group": "P4/mmm", "property": "plasma frequency and Fermi velocity", "method": {"name": "r²SCAN", "program": "The DFT code and BoltzTraP2 26.3.1", "known_error": "In our tests on 28 metals, its plasma frequencies missed the measured ones by 13% in the median and were mostly too high, most of all in the magnets Fe and FeSn, at 1.7 and 2.6 times the measured."}, "notes": ["BoltzTraP2 interpolated the bands from 13860 irreducible k-points. The sums over the Fermi surface are at 300 K, without spin–orbit coupling. The plasma frequency is Drude's, unscreened. All electrons are taken to have one mean free path λ, which isn't calculated. Correlations that make electrons heavier are left out."], "values": {"plasma_frequency_eV": 3.2, "rms_fermi_velocity_1e5_m_per_s": 3.87, "resistivity_times_mean_free_path_1e-16_ohm_m2": 20.2, "lowest_plasma_frequency_eV": 2.85, "highest_plasma_frequency_eV": 3.8, "resistivity_times_mean_free_path_along_best_axis_1e-16_ohm_m2": 15.3, "resistivity_times_mean_free_path_along_worst_axis_1e-16_ohm_m2": 24.0}, "structure": {"cell": {"a": 5.705, "c": 3.879}, "sites": [["Sr", "1a", 0, 0, 0], ["Y", "1c", 0.5, 0.5, 0], ["Mg", "2e", 0, 0.5, 0.5]], "relaxed_in": "r²SCAN", "starting_structure": "a calculated one from the Alexandria database"}, "ground_state": {"method": "r²SCAN", "program": "dft", "energy_above_hull_meV_per_atom": 71, "magnetic_order": "none"}, "notes_on_the_results": {"notes": ["The plasma frequency is 2.85 eV in the ab plane and 3.80 along c, with a root mean square of 3.20. On their own k-mesh, these sums have 0.83 states per eV and atom at the Fermi level.", "The resistivity times λ is 24.0 × 10⁻¹⁶ Ω m² in the ab plane and 15.3 along c, with a harmonic mean of 20.2."]}, "run_times": {"this_property": ["r²SCAN single point with band energies, 9 runs (4 atoms, 350 k-points): from 14 s (bands at 70 k-points) to 20 s (bands at 320 k-points) on 4 vCPUs (Intel Xeon), summing to 2.6 min.", "r²SCAN single point with band energies, 8 runs (4 atoms, 350 k-points): from 9 s (bands at 1,017 k-points) to 41 s (bands at 3,400 k-points) on 16 vCPUs (Intel Xeon), summing to 3.2 min.", "BoltzTraP2, band interpolation and Boltzmann transport, 5 runs (4 atoms): from 3 s (5 bands, 70 irreducible k-points) to 57 s (6 bands, 2,574 irreducible k-points) on 4 vCPUs (AMD EPYC), summing to 81 s.", "BoltzTraP2, band interpolation and Boltzmann transport, 2 runs (4 atoms, 6 bands): 3.8 min (6,800 irreducible k-points) and 26 min (13,860 irreducible k-points) on 32 vCPUs.", "Together these used 17 vCPU-hours."]}}